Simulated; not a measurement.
{"formula": "KSi2P3", "space_group": "C2/c", "property": "point defect", "of": {"defect": "Cr on Si's site", "site": ["Si", "8f", 0.2191, 0.4376, 0.6265]}, "method": {"name": "HSE06 supercell at one k-point, with the atoms held where r²SCAN left them after a search in PBEsol, and corrected for its size", "program": "VASP 6.6.1, with our DFT code for the band gap and the permittivities, and pydefect 0.10.1 for the correction", "known_error": "Twelve levels of V to Ni in five semiconductors, none an oxide or halide, lay 0.2 eV too near the valence band on average and up to 0.75."}, "notes": ["Where Cr has a partly filled d or f shell, its levels are less sure, since its structures and spins come from semilocal functionals, and a hybrid too can misplace such a shell.", "Only the nearest neighbours are listed, so longer bonds may be left out.", "The remaining notes are on the crystal's structure and ground state.", "The gap in r²SCAN is typically 20 to 30% too narrow, by our tests."], "structure": {"cell": {"a": 10.17, "b": 10.169, "c": 21.15, "beta": 96.91}, "sites": [["K", "8f", 0.0791, 0.1877, 0.0678], ["K", "8f", 0.1703, 0.4371, 0.432], ["Si", "4e", 0, 0.0605, 0.25], ["Si", "4e", 0, 0.5643, 0.25], ["Si", "8f", 0.0311, 0.1876, 0.874], ["Si", "8f", 0.2191, 0.4376, 0.6265], ["Si", "8f", 0.2481, 0.1876, 0.75], ["P", "8f", 0.0786, 0.3129, 0.5637], ["P", "8f", 0.1019, 0.4306, 0.185], ["P", "8f", 0.1155, 0.0554, 0.6838], ["P", "8f", 0.1345, 0.1942, 0.3151], ["P", "8f", 0.1487, 0.3197, 0.8162], ["P", "8f", 0.1719, 0.0624, 0.9364]], "relaxed_in": "r²SCAN", "starting_structure": "a measured one from the Crystallography Open Database"}, "values": {"host_band_gap_eV": 1.68, "stable_charges": [1, 0, -1], "transition_levels": [{"charges": "+1/0", "above_valence_band_eV": 0.44, "below_conduction_band_eV": 1.24}, {"charges": "0/-1", "above_valence_band_eV": 1.28, "below_conduction_band_eV": 0.41}]}, "ground_state": {"method": "r²SCAN", "program": "our DFT code", "energy_above_hull_meV_per_atom": 0, "magnetic_order": "none"}, "notes_on_the_results": {"notes": ["Charges from +2 to −2 were calculated, in a supercell of 96 atoms whose images lie 10.2 Å apart. There, at one mean-value k-point, away from Γ, VASP relaxed 28 defect structures with PBEsol, and then, with r²SCAN, the best at each charge that the defect held. A relaxation stops, often at its first step in the second functional, once it is predicted to gain under 4 meV more in the first or 8 meV in the second, and that gain is counted. One that runs out of steps may have up to 50 meV left. The size correction (after Kumagai and Oba) uses a static permittivity of 8.9 to 11.3 by axis. Of three sites it is on the one that is lowest at a charge of +2, by 0.73 and 0.73 eV in PBEsol. Its other charges were started only there, and on another site its levels may differ. Of the five sites that Si has, only three were calculated.", "VASP then ran HSE06 on six of the defect's structures and on the perfect cell, with the atoms held. Those are the states that were stable in r²SCAN or might become so, with any other spin that lay lowest in PBEsol but that neither of the two could hold, and the hybrid hasn't tested any other charge. The valence-band top is the perfect cell's highest level, moved by r²SCAN's step from its k-point to the true top, and the gap of 1.7 eV is HSE06's by our DFT code.", "As the Fermi level rises through the gap, the defect's charge goes from +1 to 0, then −1. (+1/0) lies 0.44 eV above the valence-band top and 1.24 eV below the conduction-band bottom. (0/−1) lies 1.28 eV above the valence-band top and 0.41 eV below the conduction-band bottom.", "Counting from the valence-band top, the study from r²SCAN's energies, in the same gap, has (+1/0) at 0.65 eV; (0/−1) at 1.50 eV.", "At a charge of +1, with one unpaired electron and 72% of the atoms' spin on one Cr, it has 4 P at 2.19 to 2.28 Å, where Si had 4 P at 2.23 to 2.26 Å. At a charge of 0, with two unpaired electrons and 84% of the atoms' spin on one Cr, it has 4 P at 2.25 to 2.29 Å, where Si had 4 P at 2.23 to 2.26 Å. At a charge of −1, with three unpaired electrons and 89% of the atoms' spin on one Cr, it has 4 P at 2.30 Å, where Si had 4 P at 2.23 to 2.26 Å.", "In HSE06 some of the charge is in a band at a charge of −2, so that state is left out.", "These further numbers aren't settled. Another state at a charge of +2 isn't counted, since some of the charge is in a band. If it is counted, then by HSE06's own states, at +2, +1, 0, −1 and −2, (+2/+1) lies 0.07 eV above the valence-band top. The energy of so spread a hole depends on the cell. At its one k-point, the perfect crystal's highest filled level lies 0.01 eV below the valence-band top, and the hole gains up to 0.06 eV by exchange with itself."]}, "run_times": {"this_property": ["Our DFT code, r²SCAN single point (48 atoms, 15 k-points): 9 s on 16 vCPUs (AMD EPYC).", "Our DFT code, HSE06 single point with band energies (48 atoms, 9 k-points, bands at 1 k-point): 3.2 min on 32 vCPUs (Intel Xeon).", "Our DFT code, r²SCAN single point with band energies (48 atoms, 18 k-points, bands at 4 k-points): 28 s on 4 vCPUs (Intel Xeon 6975P-C).", "Our DFT code, r²SCAN DFPT Γ-point phonons, permittivity and Born charges with their ground state (48 atoms, 24 k-points, further k-points of its own for the field's response): 5.1 min on 16 vCPUs (AMD EPYC).", "pydefect, finite-size charge corrections, 32 runs: 2 to 4 s each on 4 vCPUs, summing to 74 s.", "Its runs, timed or not, include those on the perfect crystal, and the semilocal search for the defect's structures."]}}